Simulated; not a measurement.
{"material": "amorphous Hf₆₃Ta₁₉Y₁₂Si₆ oxide", "family": "amorphous high-κ oxides", "design": {"base": "Hf", "second": "Si", "second_percent": 6, "third": "Ta", "third_percent": 19, "fourth": "Y", "fourth_percent": 12, "nitrogen": 0}, "nominal_atomic_percent": {"Hf": 20.76, "O": 67.05, "Si": 1.98, "Ta": 6.26, "Y": 3.95}, "method": "One cell of this glass, which learned potentials quenched from the melt and DFT then relaxed. One cell's values scatter about the glass's. Springs kept the hot anions from pairing. So fast a quench leaves more disorder than a real glass has, and the composition may really crystallise or unmix. VASP then calculated the cells in r²SCAN+rVV10 at one k-point, without spin. A learned potential proposes how the ions follow a strain or a field, and directions in which it slides are pinned. That can leave one cell's modulus a fifth too high. The moduli are Voigt's averages, an upper bound. Neighbours are counted within 1.32 times the cation's usual distance to its three nearest anions, and their means are over the cations. The mean bond length averages each kind of bond's median. The formation energy is from the elements' crystals and molecules, with no correction. The electrons' responses are plain r²SCAN's. The spectrum is of independent electrons on a finer mesh, with the empty bands raised by HSE06's shift. Tauc's line is fitted where α is 30,000 to 200,000 per cm, and no gap is given where it ends well below the cells' lowest transitions. The index is at 633 nm, from ε∞ in a finite field, with that spectrum's dispersion.", "check_against_measurements": {"summary": "Against measurements on dense films and bulk glasses of oxides and oxynitrides, this method's mean error, and its root-mean-square error in a change, were: density 1% low and 5% (45 cases); Young's modulus 18% low and 21% (29 cases); index 1% high and 3% (34 cases); dielectric constant κ 3% low and 37% (76 cases); Tauc gap 13% low and 23% (31 cases, and 1 with no value). Over amorphous materials of all sorts, they were 1% high and 2% for 50 bond lengths, and 1% high and 13% for 53 coordination numbers. No formation energy or thermal conductivity was compared.", "properties": {"density": {"bar": "met", "least_change_taken_as_resolved": "12%"}, "Young's modulus": {"bar": "missed, with an error in a change of 21% (23% among films), against a bar of 11% and 64% for predicting no change", "least_change_taken_as_resolved": "26%"}, "refractive index": {"bar": "missed, with an error in a change of 4.1% among films, against a bar of 3.5% and 19% for predicting no change", "least_change_taken_as_resolved": "7%"}, "dielectric constant κ": {"bar": "missed, with an error in a change of 37% (45% among films), against a bar of 15% and 90% for predicting no change", "least_change_taken_as_resolved": "57%"}, "Tauc gap": {"bar": "missed, with an error in a change of 23%, against a bar of 9% and 39% for predicting no change", "least_change_taken_as_resolved": "26%"}, "mean bond length": {"bar": "missed, with an error in a change of 2.7% among films, against a bar of 2% and 22% for predicting no change", "least_change_taken_as_resolved": "4%"}, "mean coordination number": {"bar": "missed, with an error in a change of 13% (15% among films), against a bar of 10% and 69% for predicting no change", "least_change_taken_as_resolved": "17%"}}}, "atoms_in_the_cell": {"Hf": 21, "O": 67, "Si": 2, "Ta": 6, "Y": 4}, "density_g_per_cm3": 8.339, "youngs_modulus_gpa": 129.733, "mean_coordination": 6.242, "mean_bond_length_angstrom": 2.095, "formation_energy_ev_per_atom": -3.564, "static_dielectric_constant": 17.006, "refractive_index": 2.06, "tauc_gap_ev": 5.162, "bulk_modulus_gpa": 126.849, "shear_modulus_gpa": 48.789, "electronic_dielectric_constant": 4.117, "hse06_gap_between_levels_at_gamma_ev": 4.885, "failures": [], "structure_from_the_learned_potential": {"cubic_cell_side_angstrom": 10.82, "positions_angstrom": {"Hf": [[3.022, 10.26, 1.034], [4.574, 3.746, 4.592], [5.56, 8.002, 6.985], [10.679, 1.987, 2.137], [3.302, 4.945, 7.243], [0.0, 6.004, 6.766], [1.476, 4.615, 4.112], [5.544, 5.888, 9.627], [5.849, 3.191, 7.488], [1.36, 7.657, 3.374], [7.678, 5.646, 5.678], [7.734, 1.666, 0.778], [8.658, 3.587, 9.135], [9.403, 7.044, 10.102], [4.863, 10.348, 9.482], [7.103, 2.128, 3.789], [8.691, 8.585, 7.214], [8.427, 8.007, 3.912], [5.577, 0.282, 6.407], [6.718, 8.66, 0.314], [9.127, 10.501, 9.706]], "O": [[10.7, 1.208, 5.987], [8.323, 3.774, 4.92], [6.357, 1.397, 2.096], [4.065, 2.048, 3.615], [3.891, 6.709, 10.674], [4.0, 0.922, 0.03], [3.379, 4.47, 2.94], [8.501, 1.603, 9.65], [8.712, 2.477, 2.497], [9.919, 5.055, 9.712], [3.708, 0.27, 5.481], [4.338, 6.575, 7.952], [2.311, 4.71, 0.483], [6.844, 4.499, 8.775], [7.883, 2.662, 7.331], [8.227, 8.634, 9.34], [7.208, 6.94, 7.42], [0.247, 4.092, 5.725], [0.02, 3.272, 0.652], [7.797, 3.579, 0.239], [0.891, 5.716, 2.491], [8.537, 1.29, 5.06], [0.275, 0.33, 9.702], [5.561, 6.46, 2.246], [1.496, 8.863, 1.569], [10.249, 8.386, 2.959], [3.108, 5.111, 5.259], [9.548, 10.315, 7.8], [9.835, 8.913, 0.293], [0.909, 2.857, 3.468], [10.338, 0.191, 3.451], [10.137, 7.371, 8.183], [5.137, 4.598, 0.493], [2.111, 2.249, 8.84], [4.346, 9.756, 7.548], [8.196, 6.07, 3.684], [6.668, 7.693, 5.013], [3.014, 9.514, 9.956], [5.985, 2.179, 5.608], [7.342, 8.624, 2.314], [5.824, 4.833, 6.084], [4.933, 9.253, 0.957], [4.207, 8.368, 5.44], [9.19, 9.57, 5.277], [9.418, 0.441, 1.039], [3.221, 7.251, 2.729], [5.462, 1.237, 8.239], [5.614, 8.392, 9.325], [9.48, 5.992, 1.159], [7.214, 6.628, 10.711], [6.954, 10.591, 10.516], [1.947, 7.997, 7.19], [0.88, 6.475, 4.948], [1.608, 9.193, 4.633], [9.111, 4.852, 7.063], [1.214, 0.501, 1.488], [1.575, 5.47, 7.975], [3.668, 10.248, 2.976], [6.851, 9.65, 6.925], [1.763, 10.715, 7.242], [0.677, 6.836, 10.535], [5.857, 0.017, 4.276], [4.395, 4.152, 8.835], [10.319, 2.707, 8.012], [6.215, 3.906, 3.411], [3.931, 3.141, 6.549], [9.246, 7.136, 5.771]], "Si": [[9.782, 0.232, 4.998], [4.29, 0.524, 3.965]], "Ta": [[0.769, 1.201, 8.166], [2.617, 9.385, 6.189], [3.919, 5.738, 1.579], [0.355, 5.152, 0.645], [10.661, 9.832, 1.743], [9.458, 2.902, 6.175]], "Y": [[3.403, 3.008, 10.417], [2.334, 7.506, 9.295], [5.151, 8.398, 3.334], [7.384, 5.146, 1.798]]}}, "structure_relaxed_by_dft": {"cubic_cell_side_angstrom": 10.795, "positions_angstrom": {"Hf": [[3.009, 10.236, 1.02], [4.555, 3.732, 4.587], [5.547, 7.965, 6.947], [10.667, 1.995, 2.114], [3.28, 4.915, 7.239], [0.007, 5.999, 6.755], [1.468, 4.608, 4.1], [5.545, 5.889, 9.589], [5.835, 3.173, 7.478], [1.339, 7.635, 3.348], [7.658, 5.626, 5.672], [7.711, 1.674, 0.778], [8.642, 3.581, 9.113], [9.37, 7.039, 10.081], [4.854, 10.318, 9.454], [7.103, 2.151, 3.789], [8.674, 8.573, 7.206], [8.415, 7.985, 3.911], [5.56, 0.271, 6.384], [6.705, 8.642, 0.322], [9.1, 10.483, 9.692]], "O": [[10.701, 1.198, 5.974], [8.298, 3.76, 4.91], [6.334, 1.412, 2.104], [4.04, 2.047, 3.603], [3.896, 6.694, 10.642], [3.996, 0.918, 0.021], [3.361, 4.462, 2.937], [8.478, 1.604, 9.626], [8.702, 2.483, 2.484], [9.908, 5.05, 9.689], [3.688, 0.26, 5.463], [4.316, 6.561, 7.925], [2.312, 4.721, 0.491], [6.828, 4.489, 8.755], [7.86, 2.653, 7.316], [8.197, 8.628, 9.312], [7.197, 6.919, 7.421], [0.244, 4.092, 5.725], [0.035, 3.251, 0.61], [7.786, 3.585, 0.233], [0.87, 5.706, 2.483], [8.525, 1.285, 5.057], [0.283, 0.299, 9.698], [5.563, 6.47, 2.24], [1.49, 8.847, 1.549], [10.219, 8.372, 2.955], [3.09, 5.091, 5.26], [9.538, 10.318, 7.781], [9.779, 8.889, 0.304], [0.898, 2.846, 3.472], [10.315, 0.198, 3.432], [10.109, 7.358, 8.172], [5.146, 4.596, 0.5], [2.108, 2.236, 8.817], [4.337, 9.712, 7.513], [8.196, 6.05, 3.686], [6.654, 7.655, 5.016], [3.01, 9.49, 9.92], [5.967, 2.174, 5.589], [7.331, 8.613, 2.321], [5.802, 4.82, 6.088], [4.917, 9.236, 0.946], [4.189, 8.325, 5.414], [9.175, 9.543, 5.27], [9.404, 0.453, 1.028], [3.207, 7.24, 2.703], [5.455, 1.221, 8.22], [5.607, 8.365, 9.306], [9.456, 5.989, 1.16], [7.208, 6.618, 10.684], [6.941, 10.575, 10.502], [1.919, 7.945, 7.151], [0.884, 6.466, 4.934], [1.586, 9.176, 4.611], [9.086, 4.838, 7.064], [1.224, 0.519, 1.479], [1.557, 5.443, 7.979], [3.647, 10.215, 2.959], [6.838, 9.619, 6.907], [1.767, 10.664, 7.24], [0.678, 6.837, 10.508], [5.834, 10.793, 4.265], [4.386, 4.148, 8.822], [10.293, 2.687, 8.002], [6.194, 3.917, 3.412], [3.918, 3.117, 6.539], [9.226, 7.115, 5.765]], "Si": [[9.774, 0.229, 4.986], [4.268, 0.518, 3.945]], "Ta": [[0.759, 1.174, 8.148], [2.611, 9.345, 6.164], [3.916, 5.728, 1.574], [0.352, 5.147, 0.623], [10.638, 9.822, 1.736], [9.448, 2.89, 6.166]], "Y": [[3.392, 2.998, 10.401], [2.336, 7.489, 9.265], [5.144, 8.39, 3.323], [7.367, 5.144, 1.795]]}}, "run_times": ["melt and quench on the learned potential PET-MAD-S 1.6, 6 runs (97 to 101 atoms): 3,354 to 7,542 s each on 4 vCPUs (AMD EPYC, Intel Xeon).", "r²SCAN+rVV10 relaxation in VASP, 6 runs (97 to 101 atoms): 264 to 812 s each on 16 vCPUs (AMD EPYC, Intel Xeon).", "r²SCAN response to a field in VASP, 4 runs (97 to 100 atoms): 1,004 to 2,173 s each on 16 vCPUs (AMD EPYC, Intel Xeon).", "r²SCAN+rVV10 force constants in VASP, 4 runs (97 to 100 atoms): 478 to 629 s each on 16 vCPUs (AMD EPYC, Intel Xeon).", "r²SCAN+rVV10 elastic constants in VASP, 6 runs (97 to 101 atoms): 751 to 1,479 s each on 16 vCPUs (AMD EPYC, Intel Xeon).", "HSE06 levels in VASP, 4 runs (97 to 100 atoms): 195 to 330 s each on 16 vCPUs (AMD EPYC, Intel Xeon).", "r²SCAN optical spectrum in VASP, 4 runs (97 to 100 atoms): 478 to 1,005 s each on 16 vCPUs (AMD EPYC, Intel Xeon)."]}